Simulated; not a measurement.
{"formula": "GdRu2SiC", "space_group": "Cmcm", "property": "dilute substitutional solute", "of": {"solute": "O", "on_the_site_of": "C"}, "method": {"name": "r²SCAN supercell, relaxed in a fixed cell and corrected for its strain", "program": "dft", "known_error": "In pure non-magnetic metals, plain r²SCAN missed 22 measured heats of solution by 0.13 eV on average and up to 0.5, 32 changes of volume by 0.6 Å³ and up to 3.8, with transition metals' the worst, and 18 bindings with a vacancy by 0.07 eV and up to 0.2, and all three heats at saturation were 0.3 to 0.7 eV too high; no compound was checked; no magnet was checked in this functional."}, "notes": ["One atom of O took the place of one of C in an antiferromagnetic supercell of 80 atoms that repeats every 10.7 Å, and the atoms were relaxed in the fixed cell.", "The remaining notes are on the crystal's structure and ground state.", "r²SCAN can choose the wrong magnetic order in a metal."], "values": {"replaces": "C", "heat_of_solution_from_its_element_eV": -2.94, "chemical_potential_of_the_replaced_atom_for_that_heat_from_its_element_eV": -0.57, "heat_of_solution_at_saturation_eV": 2.57, "change_of_volume_Å3_per_solute_atom": -0.4}, "structure": {"cell": {"a": 3.835, "b": 11.052, "c": 7.133}, "sites": [["Gd", "4c", 0, 0.4509, 0.25], ["Ru", "8f", 0, 0.1642, 0.0574], ["Si", "4c", 0, 0.7297, 0.25], ["C", "4a", 0, 0, 0]], "relaxed_in": "r²SCAN", "starting_structure": "a measured one from the Crystallography Open Database"}, "ground_state": {"method": "r²SCAN", "program": "dft", "energy_above_hull_meV_per_atom": 0, "magnetic_order": "antiferromagnetic"}, "notes_on_the_results": {"notes": ["Its heat of solution on C is −2.94 eV, counted from O₂ molecules, so dissolving it gives off heat. That is for the growth of the host that favours the solute most, with a chemical potential, counted from the element at 0 K, of −0.57 eV for C, in equilibrium with solid GdRu₂Si₂ from the Materials Project and solid GdRu₂ (structure by analogy). At saturation the heat on C is 2.57 eV, with chemical potentials, counted from the elements at 0 K, of −4.94 eV for O and 0.00 eV for C, in equilibrium with elemental C, elemental Ru, solid GdRu₂Si₂ from the Materials Project and solid Gd₂O₃ from the Materials Project. The higher the heat at saturation, the less dissolves there. The other elements' sites weren't calculated, and may be cheaper.", "Relaxing moves the nearest atoms: 2 Ru by 0.15 Å outwards. The O stays on the site, and as nearest neighbours has 2 Ru at 2.01 Å. By the cell's stress and the host's bulk modulus, each atom of O would shrink the crystal by 0.4 Å³, or 3% of a mean atom's volume. The O has next to no moment.", "No site between the atoms was calculated. The cell was relaxed again after the O had been pushed 0.3 Å off its place, so that no symmetry could hold it. That gained no more than 0.02 eV. A lower form may still have been missed. Zero-point motion and the entropy of vibrations are left out."]}, "run_times": {"this_property": ["Choice of a supercell: 2 s on 16 vCPUs (AMD EPYC).", "r²SCAN single point, 3 runs (20 atoms, 480 k-points, spin-polarised): 81 s to 2.8 min each on 16 vCPUs (Intel Xeon), summing to 6.8 min.", "r²SCAN single point (80 atoms, 120 k-points, spin-polarised): 14 min on 32 vCPUs (Intel Xeon).", "r²SCAN relaxation in a fixed cell, 3 runs (80 atoms, 12 k-points, spin-polarised): from 2.2 min to 4.7 min (both of those: 6 steps) on 16 vCPUs, summing to 9.3 min.", "Together these used 12 vCPU-hours.", "Its runs, timed or not, include those on the perfect crystal, but not any shared ones behind its elements' energies and its competing phases."]}}